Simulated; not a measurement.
{"material": "amorphous SiO₂/largely crystalline HfO₂ with an oxide layer of 50% Al and 50% Sn", "family": "dipole layers between amorphous silica and largely crystalline hafnia", "design": {"dopant": "Al", "codopant": "Sn", "share": 50}, "added_cations_1e14_per_cm2": {"Al": 3.63, "Sn": 3.63}, "method": "Learned potentials made this structure. NEP89 quenched the two films, and PET-MAD relaxed them, and then, with every mass set to 25 u, melted the middle of the stack at 5000 K, held it at 3200 K for 4.5 ps, cooled it to 1400 K in 9 ps and then to 100 K, and relaxed it. r²SCAN at 500 eV (PAW, Γ point, dipole correction) then relaxed it for up to 12 steps, towards 0.12 eV/Å. Atoms tagged 0 stayed where the potentials put them, and those tagged 2 moved as one body. The undoped stacks' and crystalline oxides' values were calculated beforehand in the DFT code, with the same PAW files. A threshold shift is the vacuum step of a blank, which is the same stack with a layer of HfO₂, less this stack's.", "check_against_measurements": "This method missed its check: for six elements, differences between mean shifts were 0.32 V off, where 0.25 was allowed and predicting no change gives 0.44. That supports a large change's direction, and not its size. The other quantities are unchecked. Measured with Al alone, in other stacks: +40 mV for each 10¹⁴/cm² (Suarez-Segovia et al., IEEE Electron Device Letters), and +0.12 V for 0.56 nm of its oxide (Zheng et al., IEEE Transactions on Electron Devices, 2022). No measured shift was compared for Sn.", "limits": "There is no silicon channel, gate metal or fixed charge, and the layer was put at the interface by hand. The potentials have no explicit long-range electrostatics. PET-MAD's energies favour large dipoles more than r²SCAN's do, so it probably exaggerates differences between layers. The slab's free faces can set its gap. The melt's height is fixed by an assumed volume for each oxide, which the added thickness mostly repeats.", "note": "This is one small glass. Its step scatters from glass to glass by 0.6 to 1.2 V, depending on the layer, so only the mean of many is a prediction. A state's shares are as the DFT code divides it among the atoms, and another division would give other shares.", "zero_of_the_shifts": "The blank only adds HfO₂ to HfO₂, which should shift nothing, yet its vacuum step lies 0.26 ± 0.05 V from that of the stack with no layer, for an unknown cause. So the zero of these shifts is unsure by about that much, and those from the blank were mostly more negative than the measured ones.", "threshold_shift_of_all_cells_V": {"mean": 0.034, "standard_error": 0.079, "cells": 118, "mean_from_the_stack_with_no_layer": 0.298}, "r2SCAN": {"vacuum_step_hafnia_less_silica_eV": -3.008, "slab_gap_eV": 1.593, "highest_filled_state_shares": {"O": 0.95, "Si": 0.02, "Hf": 0.01, "Sn": 0.01, "Al": 0.01}, "lowest_empty_state_shares": {"O": 0.52, "Si": 0.0, "Hf": 0.12, "Sn": 0.34, "Al": 0.01}, "threshold_shift_V": 1.178, "largest_force_left_eV_per_angstrom": 0.24, "dopants": {"Al": {"effective_coordination_number": 4.09, "oxygen_bond_angstrom": 1.79, "share_of_its_oxygens_on_Si": 0.47, "share_of_its_oxygens_on_Hf": 0.47}, "Sn": {"effective_coordination_number": 5.02, "oxygen_bond_angstrom": 2.028, "share_of_its_oxygens_on_Si": 0.3, "share_of_its_oxygens_on_Hf": 0.7}}, "Si_O_Si_bridges": 40, "oxygens_on_one_Si": 16, "O_O_bonds": 0}, "structure_from_the_learned_potentials": {"cell_angstrom": [10.5, 10.5, 29.0], "elements": "O O Si O O Si O O O O Si Si O Si O O Si Si Si O Si O O O Si Si O O O O Si Si O O O O Si O O O O O Si O Si Si O Si O O O O Si O O O O O O O O Si O Si Si Si O O Si O O O O O Hf O O O O O O Hf Hf Hf Hf O Hf Hf O O O O O O O Hf O Hf O O O O O O Hf O Hf Hf O O Hf O Hf O O O O O Hf Hf Hf O O Hf O O O Hf O O O Hf Hf O O Hf O O O O Hf Hf O O O Sn Al Sn O Sn O O O O Al O O Sn O O O Al O Al O O", "tags": "1001110011011110011100101001010001101000000101000011000101100111111101012112212121111221111122222121122112221122212211111111222211122122121122221111111111111111111111", "positions_angstrom": [[7.068, 1.675, 10.761], [4.109, 6.675, 7.482], [1.584, 4.051, 8.005], [0.31, 0.308, 13.078], [6.905, 5.681, 11.614], [1.984, 4.028, 13.553], [2.352, 7.379, 5.729], [8.678, 5.124, 7.622], [2.492, 10.235, 14.607], [8.78, 3.295, 9.671], [1.629, 8.667, 6.449], [7.283, 6.114, 13.173], [9.061, 9.134, 12.317], [1.671, 8.867, 9.674], [6.737, 1.986, 15.161], [1.655, 8.47, 8.076], [7.398, 9.168, 8.538], [3.73, 9.218, 14.31], [6.656, 0.124, 10.861], [5.01, 1.944, 12.698], [3.836, 0.393, 6.307], [2.869, 3.189, 7.537], [9.945, 5.636, 10.781], [0.127, 3.354, 7.841], [3.902, 7.021, 12.293], [7.943, 5.652, 6.258], [7.91, 9.407, 5.438], [0.389, 9.421, 10.522], [6.96, 10.434, 7.618], [2.134, 7.482, 10.292], [5.672, 6.67, 7.902], [6.789, 10.482, 5.997], [5.194, 10.15, 5.757], [2.724, 10.056, 9.869], [6.685, 10.124, 12.398], [5.534, 3.272, 6.663], [10.117, 10.224, 11.71], [0.074, 8.82, 5.961], [6.182, 8.06, 8.597], [6.534, 6.389, 6.57], [7.602, 4.289, 5.386], [2.514, 9.981, 6.055], [3.943, 3.288, 6.308], [3.673, 1.933, 10.358], [9.007, 8.393, 6.164], [7.711, 9.143, 13.202], [3.984, 0.674, 7.912], [2.973, 6.073, 6.476], [8.116, 2.613, 7.289], [3.692, 1.853, 5.553], [9.544, 1.057, 10.981], [1.875, 4.365, 9.579], [9.042, 3.619, 8.137], [3.614, 4.779, 5.654], [7.008, 1.477, 5.353], [4.662, 6.705, 10.879], [8.846, 6.849, 5.611], [3.014, 3.504, 12.454], [8.7, 3.258, 12.24], [8.65, 8.45, 7.762], [5.913, 5.393, 8.87], [3.91, 0.56, 9.537], [5.255, 10.4, 10.126], [8.543, 2.336, 10.956], [4.221, 2.822, 11.604], [5.674, 5.451, 10.556], [4.844, 5.555, 16.279], [5.052, 4.02, 10.924], [7.038, 2.917, 6.123], [7.7, 9.68, 10.015], [1.665, 5.462, 7.227], [7.001, 7.709, 13.411], [0.463, 5.94, 23.641], [1.287, 4.304, 17.682], [2.558, 4.14, 19.531], [8.103, 7.682, 21.632], [5.383, 0.686, 21.827], [1.47, 2.375, 19.543], [8.148, 2.43, 23.586], [3.964, 9.482, 20.001], [0.458, 2.44, 23.646], [6.075, 3.918, 15.702], [2.613, 7.752, 19.448], [0.02, 5.906, 18.382], [5.286, 6.14, 18.183], [0.456, 9.443, 23.647], [6.855, 4.181, 23.214], [10.459, 9.192, 17.97], [8.024, 9.766, 14.665], [4.418, 2.76, 15.357], [8.853, 5.93, 13.346], [6.327, 3.961, 17.776], [8.103, 4.179, 21.628], [8.148, 9.427, 23.592], [5.382, 4.186, 21.824], [1.605, 7.692, 23.218], [0.133, 0.688, 21.83], [2.791, 0.763, 19.516], [2.853, 7.697, 21.631], [4.462, 0.837, 18.195], [4.035, 2.527, 20.052], [8.103, 0.678, 21.634], [5.382, 7.689, 21.826], [9.228, 2.487, 19.933], [7.897, 7.666, 19.518], [0.131, 7.691, 21.831], [4.267, 2.437, 22.113], [6.854, 7.682, 23.217], [6.72, 2.243, 19.49], [7.147, 0.129, 17.587], [1.603, 0.691, 23.221], [8.152, 5.926, 23.587], [9.518, 2.436, 22.115], [4.983, 10.212, 14.678], [5.706, 2.434, 23.641], [2.899, 9.442, 23.591], [3.986, 5.874, 19.775], [3.792, 3.636, 17.932], [7.843, 4.058, 19.465], [0.87, 0.7, 14.901], [10.461, 2.471, 17.979], [2.602, 4.934, 14.89], [9.233, 4.216, 17.984], [8.059, 0.609, 19.529], [2.854, 4.189, 21.628], [2.904, 5.941, 23.582], [2.901, 2.444, 23.59], [9.52, 5.935, 22.115], [6.755, 9.484, 19.847], [4.062, 7.875, 18.078], [9.226, 7.516, 17.955], [9.516, 9.438, 22.118], [6.852, 0.681, 23.218], [6.499, 7.763, 17.954], [5.71, 5.935, 23.638], [4.271, 5.938, 22.109], [9.264, 5.921, 19.991], [0.132, 4.186, 21.83], [1.242, 7.52, 17.93], [1.586, 9.68, 19.175], [1.608, 4.189, 23.216], [4.266, 9.438, 22.116], [5.705, 9.434, 23.644], [2.854, 0.695, 21.634], [4.739, 6.254, 13.464], [1.354, 5.776, 10.845], [5.208, 1.391, 14.306], [5.41, 9.494, 18.348], [1.465, 5.874, 19.797], [8.102, 0.709, 15.91], [9.638, 1.948, 16.036], [10.47, 9.833, 16.138], [0.66, 4.479, 12.838], [3.77, 8.6, 12.768], [9.529, 4.793, 12.26], [3.572, 7.945, 15.302], [1.62, 2.72, 14.57], [2.649, 3.295, 16.258], [2.5, 6.18, 12.432], [9.281, 9.285, 19.924], [9.673, 0.634, 18.296], [5.171, 2.539, 18.618], [1.659, 1.669, 17.0], [3.882, 6.286, 14.962], [6.767, 5.048, 14.356], [6.774, 5.838, 19.567]]}, "structure_after_r2SCAN": {"cell_angstrom": [10.5, 10.5, 29.0], "elements": "O O Si O O Si O O O O Si Si O Si O O Si Si Si O Si O O O Si Si O O O O Si Si O O O O Si O O O O O Si O Si Si O Si O O O O Si O O O O O O O O Si O Si Si Si O O Si O O O O O Hf O O O O O O Hf Hf Hf Hf O Hf Hf O O O O O O O Hf O Hf O O O O O O Hf O Hf Hf O O Hf O Hf O O O O O Hf Hf Hf O O Hf O O O Hf O O O Hf Hf O O Hf O O O O Hf Hf O O O Sn Al Sn O Sn O O O O Al O O Sn O O O Al O Al O O", "tags": "1001110011011110011100101001010001101000000101000011000101100111111101012112212121111221111122222121122112221122212211111111222211122122121122221111111111111111111111", "positions_angstrom": [[7.084, 1.673, 10.805], [4.109, 6.675, 7.482], [1.584, 4.051, 8.005], [0.417, 0.098, 12.896], [6.992, 5.554, 11.4], [2.049, 3.753, 13.571], [2.352, 7.379, 5.729], [8.678, 5.124, 7.622], [2.499, 9.718, 14.645], [8.779, 3.292, 9.674], [1.629, 8.667, 6.449], [7.282, 5.943, 12.96], [8.984, 9.107, 12.219], [1.654, 8.869, 9.638], [7.126, 1.571, 14.804], [1.655, 8.47, 8.076], [7.398, 9.168, 8.538], [3.835, 8.864, 14.28], [6.61, 0.144, 10.86], [4.978, 1.77, 12.57], [3.836, 0.393, 6.307], [2.869, 3.189, 7.537], [10.108, 5.46, 10.952], [0.127, 3.354, 7.841], [3.918, 6.822, 12.212], [7.943, 5.652, 6.258], [7.91, 9.407, 5.438], [0.269, 9.327, 10.358], [6.96, 10.434, 7.618], [2.175, 7.542, 10.344], [5.672, 6.67, 7.902], [6.789, 10.482, 5.997], [5.194, 10.15, 5.757], [2.648, 10.09, 9.893], [6.639, 10.161, 12.462], [5.534, 3.272, 6.663], [10.067, 10.136, 11.564], [0.074, 8.82, 5.961], [6.182, 8.06, 8.597], [6.534, 6.389, 6.57], [7.602, 4.289, 5.386], [2.514, 9.981, 6.055], [3.943, 3.288, 6.308], [3.628, 1.933, 10.251], [9.007, 8.393, 6.164], [7.634, 8.952, 13.078], [3.984, 0.674, 7.912], [2.973, 6.073, 6.476], [8.116, 2.613, 7.289], [3.692, 1.853, 5.553], [9.546, 1.026, 10.937], [1.942, 4.348, 9.562], [9.042, 3.619, 8.137], [3.614, 4.779, 5.654], [7.008, 1.477, 5.353], [4.624, 6.56, 10.777], [8.846, 6.849, 5.611], [2.913, 3.354, 12.307], [8.787, 3.188, 12.267], [8.65, 8.45, 7.762], [5.913, 5.393, 8.87], [3.87, 0.535, 9.51], [5.2, 10.394, 10.17], [8.573, 2.332, 10.949], [4.198, 2.722, 11.532], [5.676, 5.338, 10.486], [5.198, 5.16, 16.017], [5.064, 3.928, 10.934], [7.038, 2.917, 6.123], [7.648, 9.681, 10.039], [1.665, 5.462, 7.227], [6.88, 7.542, 13.072], [0.74, 5.562, 23.282], [1.595, 3.887, 17.397], [2.846, 3.802, 19.22], [8.38, 7.304, 21.273], [5.66, 0.308, 21.468], [1.742, 2.061, 19.344], [8.425, 2.052, 23.228], [4.233, 9.155, 19.627], [0.735, 2.062, 23.287], [6.424, 3.484, 15.373], [2.853, 7.424, 19.102], [0.3, 5.542, 18.014], [5.546, 5.773, 17.884], [0.733, 9.065, 23.289], [7.132, 3.803, 22.855], [10.686, 8.821, 17.654], [7.871, 9.296, 14.626], [4.796, 2.32, 15.197], [8.84, 5.923, 13.302], [6.677, 3.503, 17.457], [8.38, 3.801, 21.27], [8.424, 9.049, 23.234], [5.659, 3.808, 21.465], [1.882, 7.314, 22.86], [0.41, 0.31, 21.471], [3.023, 0.445, 19.051], [3.13, 7.319, 21.273], [4.792, 0.483, 17.839], [4.322, 2.123, 19.702], [8.38, 0.3, 21.275], [5.659, 7.311, 21.467], [9.518, 2.147, 19.588], [8.167, 7.286, 19.16], [0.408, 7.313, 21.473], [4.544, 2.059, 21.754], [7.131, 7.304, 22.858], [7.012, 1.877, 19.241], [7.463, -0.177, 17.328], [1.88, 0.313, 22.863], [8.429, 5.548, 23.228], [9.796, 2.058, 21.757], [5.021, 9.92, 14.619], [5.983, 2.056, 23.282], [3.176, 9.064, 23.233], [4.272, 5.48, 19.483], [4.143, 3.333, 17.676], [8.127, 3.692, 19.112], [1.028, 0.402, 14.683], [10.764, 2.14, 17.752], [2.899, 4.529, 14.821], [9.528, 3.861, 17.657], [8.333, 0.251, 19.194], [3.131, 3.811, 21.269], [3.181, 5.563, 23.223], [3.178, 2.066, 23.231], [9.798, 5.557, 21.756], [7.041, 9.109, 19.531], [4.338, 7.471, 17.8], [9.482, 7.143, 17.601], [9.794, 9.06, 21.76], [7.129, 0.303, 22.86], [6.756, 7.421, 17.622], [5.987, 5.557, 23.279], [4.548, 5.56, 21.751], [9.55, 5.557, 19.635], [0.41, 3.808, 21.471], [1.494, 7.186, 17.564], [1.846, 9.303, 18.834], [1.885, 3.811, 22.858], [4.543, 9.06, 21.758], [5.982, 9.056, 23.286], [3.13, 0.317, 21.276], [4.832, 5.974, 13.257], [1.45, 5.795, 10.743], [5.598, 0.912, 13.934], [5.694, 9.142, 18.027], [1.737, 5.541, 19.436], [8.5, 0.288, 15.656], [9.977, 1.651, 15.82], [10.352, 9.581, 15.826], [0.609, 4.278, 13.35], [3.836, 8.376, 12.712], [9.68, 4.682, 12.448], [3.796, 7.54, 15.205], [1.919, 2.298, 14.463], [3.049, 2.817, 16.066], [2.5, 6.02, 12.403], [9.574, 8.878, 19.551], [10.03, 0.279, 18.074], [5.502, 2.159, 18.301], [2.094, 1.207, 16.967], [4.126, 5.897, 14.811], [6.822, 4.697, 13.984], [7.062, 5.47, 19.209]]}, "run_times": ["melt and quench of 2 cells with the learned potential PET-MAD, 64 runs (166 atoms): 2,218 to 4,771 s each on 4 vCPUs (AMD EPYC, Intel Xeon).", "r²SCAN relaxation, 128 runs (166 atoms): 93 to 1,556 s each on 16 vCPUs (AMD EPYC, Intel Xeon).", "HSE06 single point, 4 runs (166 atoms): 420 to 564 s each on 16 vCPUs (AMD EPYC)."]}